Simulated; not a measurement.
{"material": "amorphous SiO₂/largely crystalline HfO₂ with an oxide layer of 50% Pr and 50% W", "family": "dipole layers between amorphous silica and largely crystalline hafnia", "design": {"dopant": "Pr", "codopant": "W", "share": 50}, "added_cations_1e14_per_cm2": {"Pr": 3.63, "W": 3.63}, "method": "Learned potentials made this structure. NEP89 quenched the two films, and PET-MAD relaxed them, and then, with every mass set to 25 u, melted the middle of the stack at 5000 K, held it at 3200 K for 4.5 ps, cooled it to 1400 K in 9 ps and then to 100 K, and relaxed it. r²SCAN in our DFT code at 500 eV (PAW, Γ point, dipole correction) then relaxed it for up to 12 steps, towards 0.12 eV/Å. Atoms tagged 0 stayed where the potentials put them, and those tagged 2 moved as one body. The undoped stacks' and crystalline oxides' values were calculated beforehand in our DFT code, with the same PAW files. A threshold shift is the vacuum step of a blank, which is the same stack with a layer of HfO₂, less this stack's. The learned potential is poor for open 4f shells, so it melted La in place of Pr, and only the DFT relaxation tells the two apart. There Pr is trivalent, with its 4f electrons held in the core, so their levels are left out of the gap.", "check_against_measurements": "This method missed its check: for six elements, differences between mean shifts were 0.32 V off, where 0.25 was allowed and predicting no change gives 0.44. That supports a large change's direction, and not its size. The other quantities are unchecked. No measured shift was compared for Pr. No measured shift was compared for W.", "limits": "There is no silicon channel, gate metal or fixed charge, and the layer was put at the interface by hand. The potentials have no explicit long-range electrostatics. PET-MAD's energies favour large dipoles more than r²SCAN's do, so it probably exaggerates differences between layers. The slab's free faces can set its gap. The melt's height is fixed by an assumed volume for each oxide, which the added thickness mostly repeats.", "note": "This is one small glass. Its step scatters from glass to glass by 0.6 to 1.2 V, depending on the layer, so only the mean of many is a prediction. A state's shares are as our DFT code divides it among the atoms, and another division would give other shares.", "caution": "Some of these results are doubtful; see the notes after them.", "zero_of_the_shifts": "The blank only adds HfO₂ to HfO₂, which should shift nothing, yet its vacuum step lies 0.26 ± 0.05 V from that of the stack with no layer, for an unknown cause. So the zero of these shifts is unsure by about that much, and those from the blank were mostly more negative than the measured ones.", "threshold_shift_of_all_cells_V": {"mean": -0.408, "standard_error": 0.081, "cells": 127, "mean_from_the_stack_with_no_layer": -0.145}, "r2SCAN": {"vacuum_step_hafnia_less_silica_eV": -0.728, "slab_gap_eV": 3.232, "highest_filled_state_shares": {"Si": 0.04, "O": 0.95, "Hf": 0.0, "Pr": 0.01, "W": 0.0}, "lowest_empty_state_shares": {"Si": 0.01, "O": 0.41, "Hf": 0.05, "Pr": 0.01, "W": 0.52}, "threshold_shift_V": -1.189, "largest_force_left_eV_per_angstrom": 0.2, "dopants": {"Pr": {"effective_coordination_number": 6.54, "oxygen_bond_angstrom": 2.461, "share_of_its_oxygens_on_Si": 0.33, "share_of_its_oxygens_on_Hf": 0.41}, "W": {"effective_coordination_number": 3.95, "oxygen_bond_angstrom": 1.784, "share_of_its_oxygens_on_Si": 0.12, "share_of_its_oxygens_on_Hf": 0.38}}, "Si_O_Si_bridges": 44, "oxygens_on_one_Si": 8, "O_O_bonds": 0}, "structure_from_the_learned_potentials": {"cell_angstrom": [10.5, 10.5, 30.0], "elements": "Si Si O O Si O Si O O O O O Si O O O Si O O O O Si O O Si O O O O O Si O O O O O O Si O O Si O O O Si O O O O O O Si O Si O O O Si O Si Si O Si Si Si Si Si O Si O Si O O O O Hf O Hf O O Hf O O Hf Hf Hf O Hf Hf O Hf O O O O O O O O Hf Hf O O O Hf Hf O Hf O O O O O Hf O O Hf Hf O O O Hf O O O O O Hf O O O Hf Hf O O O O Hf Hf Hf O O O O O O O O Pr O O O O W O O O O Pr Pr O O W W O O O W Pr O", "tags": "11101100101010010100111100111001100011101110011100100000011110100000011022212222111112112111122221212221221222112112221111211121112221221121212111111111111111111111111111", "positions_angstrom": [[2.276, 5.954, 12.308], [10.139, 5.343, 11.428], [9.635, 7.856, 9.821], [8.092, 8.083, 7.742], [9.514, 3.471, 9.422], [0.841, 6.442, 11.676], [3.524, 4.917, 7.767], [3.116, 3.634, 6.823], [2.656, 9.663, 12.734], [4.098, 6.416, 5.276], [4.094, 1.594, 12.163], [0.769, 2.7, 5.846], [1.856, 9.786, 11.385], [2.774, 8.664, 6.246], [2.64, 6.227, 7.408], [7.79, 1.423, 9.566], [5.498, 5.743, 5.908], [10.375, 4.782, 9.865], [1.29, 6.825, 5.32], [4.812, 10.078, 5.84], [4.514, 7.617, 9.362], [4.444, 6.178, 10.208], [0.289, 8.624, 14.692], [4.537, 9.994, 10.585], [6.309, 0.128, 6.034], [5.06, 5.32, 7.414], [8.424, 9.85, 10.778], [2.315, 8.796, 10.165], [3.625, 4.996, 9.407], [6.863, 2.955, 7.477], [2.055, 2.389, 6.803], [5.25, 1.889, 9.484], [3.637, 6.608, 11.586], [10.346, 6.828, 7.661], [1.585, 2.335, 8.361], [8.13, 5.674, 8.755], [1.89, 0.845, 10.679], [7.856, 0.814, 11.084], [7.82, 7.819, 16.091], [6.619, 6.899, 5.852], [7.612, 1.267, 13.897], [10.279, 2.24, 10.215], [0.283, 9.489, 11.576], [3.594, 10.123, 8.275], [2.75, 7.057, 6.015], [8.019, 3.712, 10.129], [5.996, 5.667, 10.479], [0.054, 10.396, 9.104], [6.418, 1.572, 5.275], [9.166, 7.465, 5.42], [8.487, 1.42, 12.476], [3.431, 10.082, 6.668], [10.021, 4.987, 5.909], [7.791, 7.989, 6.134], [2.642, 0.963, 6.305], [6.151, 4.342, 5.3], [6.517, 0.387, 7.619], [3.762, 9.056, 9.507], [5.156, 7.826, 17.138], [0.87, 1.292, 9.46], [4.914, 1.107, 10.896], [9.66, 3.036, 7.83], [7.564, 5.279, 10.259], [9.029, 7.041, 8.581], [10.364, 6.546, 6.05], [6.956, 3.012, 5.844], [6.589, 1.735, 8.504], [8.534, 3.008, 5.448], [9.867, 3.431, 6.255], [10.23, 4.16, 12.47], [9.863, 9.38, 10.252], [7.341, 9.453, 5.581], [6.089, 7.382, 24.719], [8.481, 9.131, 22.712], [3.282, 0.381, 24.667], [5.861, 0.422, 19.35], [5.76, 2.132, 22.908], [9.898, 0.378, 23.197], [6.088, 0.382, 24.72], [3.232, 9.132, 22.71], [3.82, 9.85, 17.049], [0.623, 3.533, 17.436], [7.472, 1.55, 18.719], [3.431, 2.174, 20.597], [0.369, 4.084, 19.39], [7.233, 9.131, 24.297], [5.068, 2.764, 16.282], [8.447, 2.044, 20.522], [4.647, 7.382, 23.193], [0.293, 2.822, 14.878], [0.148, 7.338, 19.003], [8.494, 3.539, 16.799], [4.274, 9.266, 19.035], [5.76, 5.631, 22.907], [3.231, 2.133, 22.71], [0.84, 0.378, 24.723], [3.231, 5.635, 22.71], [2.973, 8.573, 15.642], [8.53, 3.882, 24.671], [8.159, 5.653, 20.512], [1.985, 5.629, 24.298], [6.089, 3.883, 24.721], [0.51, 9.13, 22.91], [2.022, 0.659, 20.416], [7.234, 5.631, 24.298], [1.984, 2.129, 24.297], [2.487, 4.404, 12.167], [7.234, 2.13, 24.298], [0.839, 3.88, 24.725], [3.28, 3.881, 24.666], [6.992, 7.39, 20.928], [1.438, 8.763, 19.663], [8.481, 2.132, 22.713], [5.641, 7.404, 19.348], [9.545, 5.606, 18.955], [3.281, 7.382, 24.669], [9.897, 7.379, 23.198], [4.648, 3.882, 23.193], [4.492, 0.348, 21.081], [9.717, 4.012, 21.088], [7.341, 3.786, 20.289], [3.277, 5.466, 20.515], [0.509, 5.629, 22.911], [5.63, 0.157, 17.26], [2.163, 3.64, 20.124], [9.619, 7.417, 20.873], [0.508, 2.13, 22.913], [3.05, 9.345, 20.64], [4.447, 3.904, 21.153], [9.729, 0.176, 20.96], [0.841, 7.379, 24.722], [1.986, 9.128, 24.297], [9.897, 3.879, 23.198], [0.888, 7.078, 16.905], [8.53, 7.382, 24.672], [8.53, 0.38, 24.67], [10.194, 2.124, 19.439], [8.292, 9.132, 20.583], [4.648, 0.383, 23.195], [0.522, 0.228, 19.03], [5.759, 9.132, 22.907], [7.188, 0.388, 20.931], [8.481, 5.633, 22.713], [4.7, 2.082, 19.094], [3.29, 3.123, 14.324], [4.113, 0.457, 15.057], [2.129, 6.479, 13.923], [8.565, 5.935, 11.372], [7.946, 10.17, 16.777], [7.004, 6.041, 18.812], [6.889, 10.34, 14.2], [4.445, 5.729, 18.995], [2.177, 0.116, 17.734], [4.683, 2.168, 14.708], [5.548, 7.497, 14.302], [9.57, 9.166, 18.739], [6.243, 5.322, 16.071], [8.547, 1.451, 15.194], [6.292, 3.85, 18.123], [4.897, 9.494, 13.184], [1.49, 5.994, 19.699], [4.128, 7.433, 20.965], [1.509, 7.6, 15.287], [9.938, 2.594, 16.404], [6.928, 9.106, 19.014], [6.333, 0.66, 11.582], [6.351, 2.379, 13.857], [6.229, 7.056, 15.885], [1.364, 2.637, 12.765], [10.068, 0.895, 17.179]]}, "structure_after_r2SCAN": {"cell_angstrom": [10.5, 10.5, 30.0], "elements": "Si Si O O Si O Si O O O O O Si O O O Si O O O O Si O O Si O O O O O Si O O O O O O Si O O Si O O O Si O O O O O O Si O Si O O O Si O Si Si O Si Si Si Si Si O Si O Si O O O O Hf O Hf O O Hf O O Hf Hf Hf O Hf Hf O Hf O O O O O O O O Hf Hf O O O Hf Hf O Hf O O O O O Hf O O Hf Hf O O O Hf O O O O O Hf O O O Hf Hf O O O O Hf Hf Hf O O O O O O O O Pr O O O O W O O O O Pr Pr O O W W O O O W Pr O", "tags": "11101100101010010100111100111001100011101110011100100000011110100000011022212222111112112111122221212221221222112112221111211121112221221121212111111111111111111111111111", "positions_angstrom": [[2.417, 6.115, 12.18], [10.28, 5.311, 11.37], [9.613, 7.852, 9.83], [8.092, 8.083, 7.742], [9.54, 3.459, 9.416], [0.954, 6.459, 11.532], [3.524, 4.917, 7.767], [3.116, 3.634, 6.823], [2.752, 9.649, 12.718], [4.098, 6.416, 5.276], [4.057, 1.66, 11.956], [0.769, 2.7, 5.846], [1.909, 9.766, 11.39], [2.774, 8.664, 6.246], [2.64, 6.227, 7.408], [7.805, 1.43, 9.535], [5.498, 5.743, 5.908], [10.428, 4.769, 9.787], [1.29, 6.825, 5.32], [4.812, 10.078, 5.84], [4.597, 7.632, 9.228], [4.537, 6.226, 10.137], [0.786, 9.14, 14.884], [4.676, 9.969, 10.541], [6.309, 0.128, 6.034], [5.06, 5.32, 7.414], [8.449, 9.875, 10.782], [2.397, 8.805, 10.159], [3.67, 5.022, 9.402], [6.863, 2.955, 7.477], [2.055, 2.389, 6.803], [5.237, 1.904, 9.411], [3.756, 6.798, 11.463], [10.346, 6.828, 7.661], [1.585, 2.335, 8.361], [8.13, 5.674, 8.755], [1.885, 0.824, 10.669], [7.907, 0.858, 11.063], [8.478, 7.771, 15.535], [6.619, 6.899, 5.852], [7.945, 1.262, 13.877], [10.284, 2.215, 10.186], [0.339, 9.436, 11.565], [3.594, 10.123, 8.275], [2.75, 7.057, 6.015], [8.059, 3.707, 10.136], [6.067, 5.698, 10.472], [0.068, 10.367, 9.096], [6.418, 1.572, 5.275], [9.166, 7.465, 5.42], [8.623, 1.487, 12.376], [3.431, 10.082, 6.668], [10.021, 4.987, 5.909], [7.791, 7.989, 6.134], [2.642, 0.963, 6.305], [6.151, 4.342, 5.3], [6.517, 0.387, 7.619], [3.836, 9.049, 9.487], [5.918, 7.867, 16.755], [0.867, 1.267, 9.448], [4.955, 1.11, 10.809], [9.66, 3.036, 7.83], [7.632, 5.277, 10.281], [9.029, 7.041, 8.581], [10.364, 6.546, 6.05], [6.956, 3.012, 5.844], [6.589, 1.735, 8.504], [8.534, 3.008, 5.448], [9.867, 3.431, 6.255], [10.513, 4.12, 12.362], [9.881, 9.368, 10.265], [7.341, 9.453, 5.581], [7.074, 7.4, 24.383], [9.467, 9.149, 22.376], [4.267, 0.399, 24.33], [6.808, 0.456, 19.016], [6.746, 2.15, 22.572], [10.884, 0.396, 22.861], [7.074, 0.4, 24.383], [4.217, 9.15, 22.373], [4.706, 9.837, 16.782], [1.362, 3.511, 17.064], [8.391, 1.606, 18.415], [4.376, 2.196, 20.273], [1.326, 4.101, 19.037], [8.218, 9.149, 23.96], [5.304, 3.087, 16.431], [9.384, 2.07, 20.186], [5.632, 7.4, 22.856], [0.832, 2.603, 14.596], [1.097, 7.355, 18.762], [9.203, 3.596, 16.522], [5.214, 9.274, 18.738], [6.746, 5.649, 22.571], [4.216, 2.151, 22.374], [1.825, 0.396, 24.386], [4.216, 5.653, 22.374], [3.736, 8.743, 15.238], [9.515, 3.9, 24.335], [9.118, 5.658, 20.18], [2.97, 5.647, 23.961], [7.074, 3.901, 24.385], [1.495, 9.148, 22.573], [2.98, 0.68, 20.092], [8.219, 5.649, 23.961], [2.97, 2.147, 23.961], [2.798, 4.602, 12.144], [8.219, 2.148, 23.961], [1.824, 3.898, 24.389], [4.265, 3.899, 24.329], [7.947, 7.425, 20.594], [2.356, 8.778, 19.435], [9.466, 2.15, 22.377], [6.596, 7.417, 19.025], [10.5, 5.629, 18.626], [4.266, 7.4, 24.332], [10.882, 7.397, 22.861], [5.633, 3.9, 22.857], [5.458, 0.368, 20.754], [10.7, 4.045, 20.742], [8.288, 3.81, 20.0], [4.244, 5.476, 20.172], [1.494, 5.647, 22.574], [6.496, 0.198, 16.935], [3.158, 3.649, 19.667], [10.575, 7.421, 20.586], [1.494, 2.148, 22.576], [4.001, 9.377, 20.33], [5.397, 3.925, 20.821], [10.691, 0.182, 20.635], [1.826, 7.397, 24.386], [2.971, 9.146, 23.96], [10.882, 3.897, 22.862], [1.74, 7.285, 16.655], [9.516, 7.4, 24.336], [9.516, 0.398, 24.334], [11.142, 2.142, 19.138], [9.229, 9.143, 20.257], [5.634, 0.401, 22.858], [1.42, 0.227, 18.756], [6.745, 9.15, 22.57], [8.147, 0.382, 20.597], [9.466, 5.651, 22.376], [5.683, 2.114, 18.822], [3.737, 3.241, 14.193], [4.611, 0.646, 14.998], [2.276, 6.778, 13.722], [8.683, 5.878, 11.378], [8.829, 9.978, 16.46], [7.952, 6.05, 18.5], [7.235, 10.321, 14.044], [5.409, 5.743, 18.654], [3.041, 0.066, 17.47], [5.093, 2.4, 14.859], [6.051, 7.524, 13.886], [10.479, 9.143, 18.441], [6.874, 5.338, 15.682], [9.015, 1.389, 15.074], [7.172, 3.889, 17.83], [5.121, 9.58, 13.146], [2.448, 5.994, 19.373], [5.109, 7.438, 20.634], [2.076, 8.018, 15.066], [10.594, 2.55, 16.18], [7.86, 9.114, 18.642], [6.37, 0.78, 11.57], [6.729, 2.439, 13.98], [6.857, 7.063, 15.413], [1.855, 2.69, 12.562], [10.815, 0.864, 16.933]]}, "notes_on_the_results": {"known_limit": "Where our DFT code holds a lanthanide's 4f shell in the core, it uses pslibrary's PAW files with an added f projector. That projector was set by agreement with VASP, so a repeat in VASP isn't wholly independent. "}, "run_times": ["melt and quench of 2 cells with the learned potential PET-MAD, 64 runs (170 atoms): 2,576 to 5,684 s each on 4 vCPUs (AMD EPYC, Intel Xeon).", "r²SCAN relaxation in our DFT code, 128 runs (170 atoms): 158 to 1,750 s each on 16 vCPUs (AMD EPYC, Intel Xeon).", "HSE06 single point in our DFT code, 4 runs (170 atoms): 580 to 999 s each on 16 vCPUs (AMD EPYC, Intel Xeon)."]}